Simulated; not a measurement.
{"series": "Decomposition of Ru(CO)2(L)2 in the gas", "what_changes": "the ligand L", "about": "These values are gathered from the members' own records, and the series may have further members that aren't given here. A pair of members is compared in the methods that have both. The methods disagree on it if two put it in opposite orders, each by more than any stated margin, and it's otherwise too close to tell if one is within that margin. Signs are counted likewise. A percentage is null where the mean size is within the margin. Agreement between methods doesn't show that they're right.", "quantities": [{"quantity": "log10 of the forward rate per second of the first step of decomposition, or of a ceiling on it, at 300 °C", "methods_and_checks": ["Single points in Gaussian bases in the DFT code, on PBE0-D3(BJ) structures, for the single steps that a search with the learned potential OrbMol-v2 found likeliest. Saddles have transition-state theory's rates, and bonds that break without one a ceiling, from rejoining at every collision. The rates are for 10 Pa of the vapour in 100 Pa of N2, and are forward ones alone, so less is lost where the products rejoin. Surfaces, chains and routes of several steps aren't counted, and can be far faster. Against 5 measured rates of silanes' and aluminium alkyls' eliminations at high pressure, the rates were off by a mean factor of 18.1 in ωB97M-V, 19.8 in PBE0-D3(BJ) and 86.0 in r²SCAN-D4. As free-energy barriers, in ωB97M-V, 8 differences between them of over 0.2 eV (0.68 on average) were 29% off, and 100% had the right sign. So ωB97M-V missed our pass mark (tenfold, with differences under 50% off and 85% right in sign). No transition metal's rate was checked, nor the slowing at low pressure."], "members": [{"member": "Ru(Me-amd)2(CO)2", "note": "In ωB97M-V at 300 °C the fastest is Ru(Me-amd)2(CO)2 → Ru(Me-amd)2(CO) + CO, which has only a ceiling. It's for single molecules, with no oligomer counted. Its own record has doubts.", "ωB97M-V": 3.6, "PBE0-D3(BJ)": 1.6, "r²SCAN-D4": 2.1, "ωB97M(2)": 2.0, "CCSD(T)": 2.7}, {"member": "Ru(acac)2(CO)2", "note": "In ωB97M-V at 300 °C the fastest is Ru(acac)2(CO)2 → Ru(acac)2(CO) + CO, which has only a ceiling. It's for single molecules, with no oligomer counted.", "ωB97M-V": 3.8, "PBE0-D3(BJ)": 2.2, "r²SCAN-D4": 0.0, "ωB97M(2)": 2.2, "CCSD(T)": 2.8}, {"member": "Ru(hfac)2(CO)2", "note": "In ωB97M-V at 300 °C the fastest is Ru(hfac)2(CO)2 → Ru(hfac)2(CO) + CO, which has only a ceiling. It's for single molecules, with no oligomer counted.", "ωB97M-V": 3.0, "PBE0-D3(BJ)": 1.7, "r²SCAN-D4": -0.4, "ωB97M(2)": 1.6}], "agreement": {"margin": 0.5, "all methods": {"on_each_member's_sign": {"agree": 1, "disagree": 0, "too_close_to_tell": 2}, "on_each_pair's_order": {"agree": 0, "disagree": 1, "too_close_to_tell": 2}}, "PBE0-D3(BJ) against ωB97M-V": {"on_each_member's_sign": {"agree": 3, "disagree": 0}, "on_each_pair's_order": {"agree": 0, "disagree": 0, "too_close_to_tell": 3}, "mean_difference": -1.63, "mean_absolute_difference_as_percent_of_the_mean_size": 47.1, "mean_absolute_difference_in_changes_between_members_as_percent_of_their_mean_size": 87.5}, "r²SCAN-D4 against ωB97M-V": {"on_each_member's_sign": {"agree": 1, "disagree": 0, "too_close_to_tell": 2}, "on_each_pair's_order": {"agree": 1, "disagree": 0, "too_close_to_tell": 2}, "mean_difference": -2.9, "mean_absolute_difference_as_percent_of_the_mean_size": 83.7, "mean_absolute_difference_in_changes_between_members_as_percent_of_their_mean_size": 287.5}, "ωB97M(2) against ωB97M-V": {"on_each_member's_sign": {"agree": 3, "disagree": 0}, "on_each_pair's_order": {"agree": 1, "disagree": 0, "too_close_to_tell": 2}, "mean_difference": -1.53, "mean_absolute_difference_as_percent_of_the_mean_size": 44.2, "mean_absolute_difference_in_changes_between_members_as_percent_of_their_mean_size": 25.0}, "CCSD(T) against ωB97M-V": {"on_each_member's_sign": {"agree": 2, "disagree": 0}, "on_each_pair's_order": {"agree": 0, "disagree": 0, "too_close_to_tell": 1}, "mean_difference": -0.95, "mean_absolute_difference_as_percent_of_the_mean_size": 25.7, "mean_absolute_difference_in_changes_between_members_as_percent_of_their_mean_size": null}}}]}